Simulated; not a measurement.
{"formula": "BaBi2F12", "space_group": "P1", "property": "second-order optical susceptibility", "method": {"name": "r²SCAN perturbation theory to third order, for the electrons at low frequency with the ions held, on the structure from r²SCAN+rVV10", "program": "The DFT code, with our own scripts for the figures over directions", "known_error": "In our tests on 17 crystals with gaps over 1.5 eV in r²SCAN, a main entry was typically 15% from the one measured with infrared light and at worst 3 times it, in NaNO₂, and small entries were far rougher."}, "notes": ["The response has local fields but no excitons, and keeps r²SCAN's own gap, which is about 3.2 eV on its k-mesh, though a mesh can miss the band edges.", "d is half of χ⁽²⁾, in Voigt's notation with x along a and y in the plane of a and b. Symmetry, and Kleinman's at low frequency, gives the entries that aren't listed, and all change sign in the inverted crystal.", "A powder's d is Kurtz and Perry's root mean square over orientations, which ignores phase matching. The largest d is a size, without its sign.", "Miller's ratio is the powder's d over the cube of the mean linear susceptibility.", "Where a cation has a lone pair, as Pb, Bi and Sn can, r²SCAN can greatly overstate the polar distortion, as it did in PbTiO₃ and Sn₂P₂S₆.", "The tests that give the known error had no compound of Bi.", "The values leave out spin–orbit coupling.", "The remaining notes are on the crystal's structure and ground state.", "The gap of a halide in r²SCAN+rVV10 is typically 25 to 35% too narrow, by our tests."], "caution": "The crystal's structure or ground state is in some doubt; see the notes after the results.", "structure": {"cell": {"a": 5.146, "b": 5.701, "c": 9.095, "alpha": 96.28, "beta": 106.34, "gamma": 111.84}, "sites": [["Ba", "1a", 0, 0, 0], ["Bi", "1a", 0.1067, 0.4626, 0.6428], ["Bi", "1a", 0.4052, 0.6824, 0.2594], ["F", "1a", 0.0565, 0.5324, 0.0448], ["F", "1a", -0.0374, 0.7095, 0.7344], ["F", "1a", 0.1571, 0.3484, 0.299], ["F", "1a", 0.1838, 0.8957, 0.2893], ["F", "1a", 0.3108, 0.242, 0.6054], ["F", "1a", 0.3335, 0.7332, 0.5474], ["F", "1a", 0.4583, 0.6444, 0.8506], ["F", "1a", 0.5497, 0.4571, 0.1471], ["F", "1a", 0.5759, -0.0472, 0.1396], ["F", "1a", 0.7801, 0.8366, 0.4402], ["F", "1a", 0.7436, 0.3163, 0.4512], ["F", "1a", 0.9037, 0.206, 0.7565]], "relaxed_in": "r²SCAN+rVV10", "starting_structure": "a guess, made by putting other elements into another crystal's structure, and relaxing or resizing it with learned potentials"}, "values": {"powder_d_pm_per_V": 1.06, "largest_d_with_pump_and_harmonic_polarised_alike_pm_per_V": 1.87, "light_polarised_for_that_d": "at θ = 44° from z and φ = 70° from x", "d_pm_per_V": {"d33": 1.13, "d32": 0.82, "d31": 0.65, "d22": 0.51, "d11": -0.31, "d23": 0.31, "d14": 0.21, "d13": 0.08, "d16": 0.03, "d12": 0.0}, "refractive_indices_for_light_polarised": {"at θ = 80° from z and φ = −175° from x": 1.541, "at θ = 85° from z and φ = 94° from x": 1.559, "at θ = 11° from z and φ = −25° from x": 1.569}, "miller_ratio_pm_per_V": 0.367}, "ground_state": {"method": "r²SCAN+rVV10", "program": "dft", "energy_above_hull_meV_per_atom": 38, "magnetic_order": "none"}, "notes_on_the_results": {"notes": ["The remaining notes are on the crystal's structure and ground state.", "The crystal's relaxation moved far from the starting structure.", "The crystal lies 38 meV per atom above another structure of this formula, one built by analogy with a form of AgBi₂F₁₂, in space group P-1."]}, "run_times": {"this_property": ["r²SCAN DFPT Raman tensors and χ⁽²⁾ with their ground state (15 atoms, 18 k-points, 48-point k-mesh for the density and further k-points of its own for the field's response): 3.6 min on 16 vCPUs (Intel Xeon)."]}}